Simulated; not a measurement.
{"formula": "Mg6ZnAl", "space_group": "P-6m2", "property": "orbital make-up of the electronic states", "method": {"name": "r²SCAN, with Löwdin's projections of the states", "program": "our DFT code", "known_error": "In our tests on 61 crystals, our DFT code and VASP agreed within 0.05 eV on a centre and 1 point on a share nine times in ten, but another choice of orbitals often changes a share by 10 to 60% of itself, and typically moves a centre by 0.1 eV, or by 0.3 for an early metal's d and 0.7 for a metal's p."}, "notes": ["Our DFT code projects the states on free atoms' orbitals, made orthogonal by Löwdin's method, and our own script averages over energy, so counts and shares are approximate.", "A shell's centre is the mean energy of the middle 80% of its filled states, over all its element's atoms, and its marks are the means around their 10% and 90% points. Its count includes its share of the bonds, so a formally empty shell has one too.", "In our tests against measurement (in arXiv:1505.05245 and arXiv:2007.11150), r²SCAN put the d states of Zn and Cd 1.6 to 3.2 eV too high.", "Energies are from the Fermi level, and states are counted down to −17 eV. A shell may have gaps between its marks, so its centre is a mean and needn't be a level. Weight in a distant band can pull a mark far out, and the centre too.", "Densities of states are of both spins, and are converged to about 5%, except beside narrow peaks and in dips. Those at the Fermi level are averaged over about 0.1 eV, so beside a steep edge they take in its tail."], "caution": "Some of these results are doubtful; see the notes after them.", "structure": {"cell": {"a": 6.144, "c": 4.928}, "sites": [["Mg", "3j", 0.4973, 0.5027, 0], ["Mg", "3k", 0.8374, 0.1626, 0.5], ["Zn", "1a", 0, 0, 0], ["Al", "1d", "1/3", "2/3", 0.5]], "relaxed_in": "r²SCAN", "starting_structure": "a guess, made by putting other elements into a known structure and scaling its cell"}, "values": {"filled_shells": {"Zn 3d": {"electrons_per_atom": 10.0, "centre_eV": -7.47, "lower_mark_eV": -7.5, "upper_mark_eV": -7.4}, "Al 3p": {"electrons_per_atom": 3.7, "centre_eV": -2.77, "lower_mark_eV": -5.3, "upper_mark_eV": -0.8}}, "states_at_the_fermi_level_per_eV_per_atom": 0.35, "mean_states_per_eV_per_atom_in_ranges_from_the_fermi_level": {"−1.5 to 0 eV": 0.33, "−0.3 to 0 eV": 0.3, "0 to 0.3 eV": 0.39, "0 to 1.5 eV": 0.4}, "shares_at_the_fermi_level_percent": {"Al 3p": 18, "the rest": 82}, "states_at_the_fermi_level_per_eV_per_atom_of_its_element": {"Zn 3d": 0.006, "Al 3p": 0.49}}, "ground_state": {"method": "r²SCAN", "program": "our DFT code", "energy_above_hull_meV_per_atom": 29, "magnetic_order": "none"}, "notes_on_the_results": {"notes": ["Within 1.5 eV of the Fermi level the density of states, per eV and atom and averaged over about 0.1 eV, is highest (0.43) at +0.40 eV. Within 1.5 eV of the Fermi level it is lowest (0.29) at −0.20 eV.", "The rest of the states lies in shells that aren't named, such as most elements' outer s, or in no orbital, as between the atoms. At the Fermi level it is so large that the named shells are a poor description. Most metals' empty p shells aren't projected on, so their neighbours' counts and shares take in part of that weight."]}, "run_times": {"this_property": ["Our DFT code, r²SCAN single point with density of states (8 atoms, 7×7×7 k-mesh, 13×13×13 k-mesh for the density of states): 50 s on 4 vCPUs (AMD EPYC)."]}}